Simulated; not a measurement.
{"formula": "CsBe2PH2", "space_group": "Cmcm", "property": "refractive index and optical absorption", "method": {"name": "r²SCAN by independent particles, moved to HSE06's gap, without excitons, local fields, phonons or spin–orbit coupling", "program": "dft", "known_error": "In our tests on 54 crystals with direct gaps over 1.2 eV, it missed the refractive index measured below the gap by 3% on average, while Abbe numbers were about a quarter too high, and absorption near the edge was often only half the measured."}, "notes": ["The onsets share the error of HSE06's gap. In our tests on 150 semiconductors to which it gave 1 to 4 eV, HSE06 missed the measured gap by 0.3 eV on average, and was up to about 1 eV too narrow in ionic ones.", "Coordinates of k are in the reciprocal axes of the conventional cell.", "The remaining notes are on the crystal's structure and ground state.", "The gap in r²SCAN is typically 20 to 30% too narrow, by our tests."], "values": {"refractive_index_at_long_wavelengths": 2.07, "electronic_permittivity": 4.3, "refractive_index_at_589_nm": 2.16, "refractive_index_at_589_nm_by_polarisation": {"along a": 2.1, "along b": 2.21, "along c": 2.18}, "birefringence_at_long_wavelengths": 0.084, "birefringence_at_589_nm": 0.106, "abbe_number": 17, "onset_of_direct_absorption_at_1_per_μm_eV": 4.02, "onset_above_band_gap_eV": 0.77, "onset_of_direct_absorption_at_10_per_μm_eV": 4.33, "direct_absorption_at_589_nm_per_μm": 0, "efficiency_of_an_ideal_solar_cell_0.5_μm_thick_by_direct_absorption_percent": 0.2}, "structure": {"cell": {"a": 7.384, "b": 13.196, "c": 4.383}, "sites": [["Cs", "4c", 0, 0.1755, 0.25], ["Be", "8e", 0.345, 0, 0], ["P", "4c", 0, 0.612, 0.25], ["H", "8g", 0.2241, 0.9573, 0.25]], "relaxed_in": "r²SCAN", "starting_structure": "a calculated one from the Alexandria database"}, "ground_state": {"method": "r²SCAN", "program": "dft", "energy_above_hull_meV_per_atom": 0, "magnetic_order": "none"}, "notes_on_the_results": {"notes": ["Every transition is moved up by 0.41 eV, which makes the least direct gap 3.28 eV, as in HSE06. The band gap in HSE06 is 3.25 eV, and without phonons nothing is absorbed between the two.", "The transition across r²SCAN's least direct gap, at the zone-boundary point k = (0, 1, 0), is forbidden or nearly so: its Kane energy 2|p|²/m is under 0.01 eV. The first transition at that point whose mean Kane energy is 1 eV or more lies 1.23 eV higher.", "Direct absorption that is under 1 per μm, but can still matter in a thick piece, begins at the least direct gap of 3.28 eV.", "Some polarisation reaches 1 per μm at 3.92 eV, and at 4.21 eV all of them do, a spread of 0.29 eV. By axis, it is first reached at 4.21 eV along a, 3.92 eV along b and 3.95 eV along c.", "Up to 10 eV, the mean ε₂, smoothed by 0.1 eV, has peaks of 7.9 at 5.6 eV, 8.4 at 6.5 eV and 4.1 at 8.4 eV."]}, "run_times": {"this_property": ["HSE06 single point with band energies (12 atoms, 54 k-points, bands at 4 k-points): 9 s on 16 vCPUs (AMD EPYC).", "r²SCAN single point with independent-particle optics (12 atoms, 105 k-points, 63 bands, k·p interpolation between the k-points): 32 s on 4 vCPUs (Intel Xeon).", "r²SCAN single point with independent-particle optics (12 atoms, 105 k-points, 1 k-point for the optics, 22 empty bands): 12 s on 4 vCPUs (Intel Xeon).", "Together these used 5.3 vCPU-minutes."]}}